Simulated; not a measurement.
{"material": "amorphous Ga₀.₉Ta₀.₁O₁.₆ on 4H-SiC", "family": "amorphous insulators on GaN and silicon carbide", "design": {"channel": "4H-SiC", "host": "Ga", "guest": "Ta", "share": 0.1, "nitrogen": 0}, "what": "one periodic stack of amorphous Ga₀.₉Ta₀.₁O₁.₆ and 4H-SiC(0001), with two interfaces", "formula": "Ga38Ta4C120H24O79Si120", "method": "Quenched from the melt with the learned potential PET-MAD, and partly relaxed in r²SCAN with the channel's inner planes held. The barriers use this stack's line-up, HSE06 edges for the channel, and dielectric-dependent PBE0 edges for the vibrating glass. The channel is two mirrored halves, whose backs are capped with hydrogen and face each other across a gap.", "check_against_measurements": {"summary": "Barriers for holes were compared with 18 photoemission values from three groups, mostly of simple oxides on GaN. A change of insulator within one group's values was 0.63 eV off, against 1.03 eV for predicting no change, but among the metal oxides alone it was hardly better than predicting no change. Barriers for electrons failed the same check (1.6 eV off, no better than no change), and oxynitrides, the interface's own dipole and the other properties are unchecked.", "properties": {"barrier for holes": {"bar": "missed, with an error in a change of 0.63 eV, where 0.5 was allowed and predicting no change gives 1.03", "least_change_taken_as_resolved": "0.65 eV"}}, "failed": {"barrier for electrons": "an error in a change of 1.63 eV, against a bar of 0.50 and 1.60 for predicting no change"}}, "known_limit": "Against 12 measured cases on GaN and SiC, ten of this method's conduction edges were within about 0.8 eV, as often high as low. MgO's was about 3 eV too low, and that of an oxide of Al and Ti 1.5 eV too high. So a change in the barrier for electrons between insulators was no better than predicting none.", "caveats": ["By our own rule, a cell is partly crystallised if its cations' strongest Bragg peak is over half a perfect crystal's. Glassy ones have 0.15 to 0.4 of it, and some lie between.", "The hybrid's gaps of these glasses can miss those of real films by about 2 eV either way. Silica's is 9.9 eV against a measured 8.9 (Afanas'ev and Stesmans, 2000), and MgO's barriers on GaN are 2.3 eV for holes and 0.1 for electrons, against a measured 1.2 and 2.8 (Supardan and colleagues, 2019)."], "quench_ps": 14.1, "partly_crystallised": false, "strongest_bragg_peak_of_the_cations": 0.362, "barriers_ev": {"electrons": -0.484, "holes": 2.345}, "r2scan_gap_at_one_k_point_ev": 2.306, "largest_force_left_ev_angstrom": 0.112, "structure_from_learned_potential": {"lattice_angstrom": [[9.228, 5.328, 0.0], [-9.228, 5.328, 0.0], [0.0, 0.0, 45.318]], "sites_fractional": [["Si", 0.9971, 0.5037, 0.6045], ["Si", 0.1672, 0.8376, 0.6036], ["Si", 0.0002, 0.0039, 0.6041], ["Si", 0.1638, 0.3378, 0.6043], ["Si", 0.3326, 0.6682, 0.6033], ["Si", 0.3324, 0.1681, 0.605], ["Si", 0.4965, 0.5032, 0.6059], ["Si", 0.6659, 0.8324, 0.6055], ["Si", 0.4984, 0.0006, 0.6045], ["Si", 0.6622, 0.3341, 0.6054], ["Si", 0.8321, 0.6686, 0.6055], ["Si", 0.8325, 0.1675, 0.6039], ["C", 0.1657, 0.6693, 0.5906], ["C", 0.3328, 0.0027, 0.5901], ["C", 0.1663, 0.1707, 0.5913], ["C", 0.3305, 0.5014, 0.5905], ["C", 0.5005, 0.834, 0.591], ["C", 0.4966, 0.3357, 0.5914], ["C", 0.666, 0.6672, 0.5912], ["C", 0.8317, 0.9994, 0.5909], ["C", 0.6656, 0.1678, 0.5912], ["C", 0.8308, 0.5017, 0.5915], ["C", 0.9993, 0.8359, 0.5911], ["C", 0.9977, 0.3368, 0.5905], ["Si", 0.1665, 0.6671, 0.5489], ["Si", 0.3334, 0.0007, 0.549], ["Si", 0.1669, 0.1676, 0.5493], ["Si", 0.3329, 0.5, 0.549], ["Si", 0.5005, 0.8334, 0.5492], ["Si", 0.4993, 0.3338, 0.5496], ["Si", 0.6665, 0.6665, 0.5496], ["Si", 0.8327, 0.9993, 0.5492], ["Si", 0.6664, 0.1669, 0.5494], ["Si", 0.8325, 0.5001, 0.5495], ["Si", 0.9997, 0.8338, 0.5492], ["Si", 0.9995, 0.3342, 0.549], ["C", 0.1667, 0.5, 0.5354], ["C", 0.3333, 0.8333, 0.5354], ["C", 0.1667, 1.0, 0.5354], ["C", 0.3333, 0.3333, 0.5354], ["C", 0.5, 0.6667, 0.5354], ["C", 0.5, 0.1667, 0.5354], ["C", 0.6667, 0.5, 0.5354], ["C", 0.8333, 0.8333, 0.5354], ["C", 0.6667, 1.0, 0.5354], ["C", 0.8333, 0.3333, 0.5354], ["C", 0.0, 0.6667, 0.5354], ["C", 0.0, 0.1667, 0.5354], ["Si", 0.1667, 0.5, 0.4936], ["Si", 0.3333, 0.8333, 0.4936], ["Si", 0.1667, 1.0, 0.4936], ["Si", 0.3333, 0.3333, 0.4936], ["Si", 0.5, 0.6667, 0.4936], ["Si", 0.5, 0.1667, 0.4936], ["Si", 0.6667, 0.5, 0.4936], ["Si", 0.8333, 0.8333, 0.4936], ["Si", 0.6667, 1.0, 0.4936], ["Si", 0.8333, 0.3333, 0.4936], ["Si", 0.0, 0.6667, 0.4936], ["Si", 0.0, 0.1667, 0.4936], ["C", 0.1667, 0.6667, 0.4797], ["C", 0.3333, 0.0, 0.4797], ["C", 0.1667, 0.1667, 0.4797], ["C", 0.3333, 0.5, 0.4797], ["C", 0.5, 0.8333, 0.4797], ["C", 0.5, 0.3333, 0.4797], ["C", 0.6667, 0.6667, 0.4797], ["C", 0.8333, 0.0, 0.4797], ["C", 0.6667, 0.1667, 0.4797], ["C", 0.8333, 0.5, 0.4797], ["C", 0.0, 0.8333, 0.4797], ["C", 0.0, 0.3333, 0.4797], ["Si", 0.1667, 0.6667, 0.438], ["Si", 0.3333, 0.0, 0.438], ["Si", 0.1667, 0.1667, 0.438], ["Si", 0.3333, 0.5, 0.438], ["Si", 0.5, 0.8333, 0.438], ["Si", 0.5, 0.3333, 0.438], ["Si", 0.6667, 0.6667, 0.438], ["Si", 0.8333, 0.0, 0.438], ["Si", 0.6667, 0.1667, 0.438], ["Si", 0.8333, 0.5, 0.438], ["Si", 0.0, 0.8333, 0.438], ["Si", 0.0, 0.3333, 0.438], ["C", 1.0, 0.5, 0.4243], ["C", 0.1667, 0.8333, 0.4243], ["C", 0.0, 0.0, 0.4243], ["C", 0.1667, 0.3333, 0.4243], ["C", 0.3333, 0.6667, 0.4243], ["C", 0.3333, 0.1667, 0.4243], ["C", 0.5, 0.5, 0.4243], ["C", 0.6667, 0.8333, 0.4243], ["C", 0.5, 1.0, 0.4243], ["C", 0.6667, 0.3333, 0.4243], ["C", 0.8333, 0.6667, 0.4243], ["C", 0.8333, 0.1667, 0.4243], ["Si", 1.0, 0.5, 0.3825], ["Si", 0.1667, 0.8333, 0.3825], ["Si", 0.0, 0.0, 0.3825], ["Si", 0.1667, 0.3333, 0.3825], ["Si", 0.3333, 0.6667, 0.3825], ["Si", 0.3333, 0.1667, 0.3825], ["Si", 0.5, 0.5, 0.3825], ["Si", 0.6667, 0.8333, 0.3825], ["Si", 0.5, 1.0, 0.3825], ["Si", 0.6667, 0.3333, 0.3825], ["Si", 0.8333, 0.6667, 0.3825], ["Si", 0.8333, 0.1667, 0.3825], ["C", 0.1667, 0.6667, 0.3686], ["C", 0.3333, 0.0, 0.3686], ["C", 0.1667, 0.1667, 0.3686], ["C", 0.3333, 0.5, 0.3686], ["C", 0.5, 0.8333, 0.3686], ["C", 0.5, 0.3333, 0.3686], ["C", 0.6667, 0.6667, 0.3686], ["C", 0.8333, 0.0, 0.3686], ["C", 0.6667, 0.1667, 0.3686], ["C", 0.8333, 0.5, 0.3686], ["C", 0.0, 0.8333, 0.3686], ["C", 0.0, 0.3333, 0.3686], ["H", 0.1667, 0.6667, 0.3449], ["H", 0.3333, 0.0, 0.3449], ["H", 0.1667, 0.1667, 0.3449], ["H", 0.3333, 0.5, 0.3449], ["H", 0.5, 0.8333, 0.3449], ["H", 0.5, 0.3333, 0.3449], ["H", 0.6667, 0.6667, 0.3449], ["H", 0.8333, 0.0, 0.3449], ["H", 0.6667, 0.1667, 0.3449], ["H", 0.8333, 0.5, 0.3449], ["H", 0.0, 0.8333, 0.3449], ["H", 0.0, 0.3333, 0.3449], ["Si", 0.0041, 0.5018, 0.9972], ["Si", 0.1728, 0.8383, 0.9991], ["Si", 0.0006, 0.0009, 0.0008], ["Si", 0.164, 0.3326, 0.9985], ["Si", 0.3308, 0.6671, 0.0013], ["Si", 0.3351, 0.1695, 0.9999], ["Si", 0.4998, 0.5005, 0.001], ["Si", 0.6681, 0.8341, 0.0021], ["Si", 0.5022, 0.0028, 0.0002], ["Si", 0.667, 0.3395, 0.998], ["Si", 0.8344, 0.6693, 1.0], ["Si", 0.8363, 0.1676, 0.999], ["C", 0.1664, 0.6694, 0.0135], ["C", 0.3359, 0.0026, 0.0141], ["C", 0.1664, 0.1684, 0.0136], ["C", 0.3312, 0.4995, 0.0135], ["C", 0.5, 0.8338, 0.0143], ["C", 0.5007, 0.335, 0.0141], ["C", 0.6679, 0.6673, 0.0149], ["C", 0.8344, 0.0011, 0.0145], ["C", 0.6695, 0.171, 0.0123], ["C", 0.837, 0.503, 0.0124], ["C", 0.0032, 0.8347, 0.0131], ["C", 0.0002, 0.3348, 0.0132], ["Si", 0.1662, 0.6671, 0.0553], ["Si", 0.3338, 0.0003, 0.0555], ["Si", 0.1665, 0.1674, 0.0553], ["Si", 0.3324, 0.4993, 0.0554], ["Si", 0.4998, 0.8334, 0.0558], ["Si", 0.5003, 0.3335, 0.0554], ["Si", 0.667, 0.6666, 0.056], ["Si", 0.8338, 0.0006, 0.0558], ["Si", 0.6674, 0.1681, 0.0547], ["Si", 0.8342, 0.5002, 0.0546], ["Si", 0.0008, 0.8334, 0.0553], ["Si", 0.9999, 0.3337, 0.0549], ["C", 0.1667, 0.5, 0.0693], ["C", 0.3333, 0.8333, 0.0693], ["C", 0.1667, 1.0, 0.0693], ["C", 0.3333, 0.3333, 0.0693], ["C", 0.5, 0.6667, 0.0693], ["C", 0.5, 0.1667, 0.0693], ["C", 0.6667, 0.5, 0.0693], ["C", 0.8333, 0.8333, 0.0693], ["C", 0.6667, 1.0, 0.0693], ["C", 0.8333, 0.3333, 0.0693], ["C", 0.0, 0.6667, 0.0693], ["C", 0.0, 0.1667, 0.0693], ["Si", 0.1667, 0.5, 0.1111], ["Si", 0.3333, 0.8333, 0.1111], ["Si", 0.1667, 1.0, 0.1111], ["Si", 0.3333, 0.3333, 0.1111], ["Si", 0.5, 0.6667, 0.1111], ["Si", 0.5, 0.1667, 0.1111], ["Si", 0.6667, 0.5, 0.1111], ["Si", 0.8333, 0.8333, 0.1111], ["Si", 0.6667, 1.0, 0.1111], ["Si", 0.8333, 0.3333, 0.1111], ["Si", 0.0, 0.6667, 0.1111], ["Si", 0.0, 0.1667, 0.1111], ["C", 0.1667, 0.6667, 0.125], ["C", 0.3333, 0.0, 0.125], ["C", 0.1667, 0.1667, 0.125], ["C", 0.3333, 0.5, 0.125], ["C", 0.5, 0.8333, 0.125], ["C", 0.5, 0.3333, 0.125], ["C", 0.6667, 0.6667, 0.125], ["C", 0.8333, 0.0, 0.125], ["C", 0.6667, 0.1667, 0.125], ["C", 0.8333, 0.5, 0.125], ["C", 0.0, 0.8333, 0.125], ["C", 0.0, 0.3333, 0.125], ["Si", 0.1667, 0.6667, 0.1667], ["Si", 0.3333, 0.0, 0.1667], ["Si", 0.1667, 0.1667, 0.1667], ["Si", 0.3333, 0.5, 0.1667], ["Si", 0.5, 0.8333, 0.1667], ["Si", 0.5, 0.3333, 0.1667], ["Si", 0.6667, 0.6667, 0.1667], ["Si", 0.8333, 0.0, 0.1667], ["Si", 0.6667, 0.1667, 0.1667], ["Si", 0.8333, 0.5, 0.1667], ["Si", 0.0, 0.8333, 0.1667], ["Si", 0.0, 0.3333, 0.1667], ["C", 1.0, 0.5, 0.1805], ["C", 0.1667, 0.8333, 0.1805], ["C", 0.0, 0.0, 0.1805], ["C", 0.1667, 0.3333, 0.1805], ["C", 0.3333, 0.6667, 0.1805], ["C", 0.3333, 0.1667, 0.1805], ["C", 0.5, 0.5, 0.1805], ["C", 0.6667, 0.8333, 0.1805], ["C", 0.5, 1.0, 0.1805], ["C", 0.6667, 0.3333, 0.1805], ["C", 0.8333, 0.6667, 0.1805], ["C", 0.8333, 0.1667, 0.1805], ["Si", 1.0, 0.5, 0.2222], ["Si", 0.1667, 0.8333, 0.2222], ["Si", 0.0, 0.0, 0.2222], ["Si", 0.1667, 0.3333, 0.2222], ["Si", 0.3333, 0.6667, 0.2222], ["Si", 0.3333, 0.1667, 0.2222], ["Si", 0.5, 0.5, 0.2222], ["Si", 0.6667, 0.8333, 0.2222], ["Si", 0.5, 1.0, 0.2222], ["Si", 0.6667, 0.3333, 0.2222], ["Si", 0.8333, 0.6667, 0.2222], ["Si", 0.8333, 0.1667, 0.2222], ["C", 0.1667, 0.6667, 0.2362], ["C", 0.3333, 0.0, 0.2362], ["C", 0.1667, 0.1667, 0.2362], ["C", 0.3333, 0.5, 0.2362], ["C", 0.5, 0.8333, 0.2362], ["C", 0.5, 0.3333, 0.2362], ["C", 0.6667, 0.6667, 0.2362], ["C", 0.8333, 0.0, 0.2362], ["C", 0.6667, 0.1667, 0.2362], ["C", 0.8333, 0.5, 0.2362], ["C", 0.0, 0.8333, 0.2362], ["C", 0.0, 0.3333, 0.2362], ["H", 0.1667, 0.6667, 0.2598], ["H", 0.3333, 0.0, 0.2598], ["H", 0.1667, 0.1667, 0.2598], ["H", 0.3333, 0.5, 0.2598], ["H", 0.5, 0.8333, 0.2598], ["H", 0.5, 0.3333, 0.2598], ["H", 0.6667, 0.6667, 0.2598], ["H", 0.8333, 0.0, 0.2598], ["H", 0.6667, 0.1667, 0.2598], ["H", 0.8333, 0.5, 0.2598], ["H", 0.0, 0.8333, 0.2598], ["H", 0.0, 0.3333, 0.2598], ["O", 0.1287, 0.1151, 0.9152], ["Ga", 0.7015, 0.1657, 0.8783], ["O", 0.9608, 0.0243, 0.8588], ["O", 0.8522, 0.9999, 0.6879], ["O", 0.3288, 0.1579, 0.6416], ["O", 0.6376, 0.6559, 0.9221], ["Ta", 0.1212, 0.1113, 0.8243], ["O", 0.6674, 0.8312, 0.9655], ["O", 0.776, 0.5093, 0.9046], ["O", 0.3475, 0.8833, 0.8573], ["O", 0.3491, 0.5472, 0.915], ["O", 0.6337, 0.9814, 0.8649], ["Ga", 0.4907, 0.6723, 0.9452], ["Ga", 0.8299, 0.8372, 0.9392], ["Ga", 0.0007, 0.1657, 0.9356], ["O", 0.446, 0.8197, 0.6909], ["O", 0.402, 0.6707, 0.8587], ["O", 0.5059, 0.5134, 0.965], ["Ga", 0.917, 0.4232, 0.8308], ["Ga", 0.6752, 0.2166, 0.7702], ["O", 0.67, 0.8535, 0.8226], ["Ga", 0.2287, 0.6625, 0.7809], ["O", 0.6516, 0.3314, 0.6406], ["Ga", 0.159, 0.4934, 0.9367], ["O", 0.3723, 0.7269, 0.7497], ["O", 0.684, 0.1676, 0.9165], ["Ga", 0.4609, 0.3683, 0.7659], ["Ga", 0.9936, 0.4059, 0.7644], ["Ga", 0.8242, 0.8256, 0.6691], ["O", 0.8113, 0.5124, 0.8416], ["Ga", 0.2381, 0.6936, 0.8711], ["O", 0.9698, 0.1025, 0.8007], ["Ga", 0.501, 0.6636, 0.6659], ["O", 0.9772, 0.8292, 0.9161], ["O", 0.078, 0.9219, 0.8123], ["O", 0.1649, 0.4671, 0.7904], ["O", 0.3107, 0.521, 0.6909], ["O", 0.1483, 0.6605, 0.9084], ["O", 0.3299, 0.6691, 0.6405], ["Ga", 0.1523, 0.5002, 0.663], ["O", 0.1764, 0.3145, 0.844], ["O", 0.1707, 0.8414, 0.6403], ["O", 0.9897, 0.3355, 0.6875], ["O", 0.4858, 0.9921, 0.64], ["Ga", 0.6759, 0.5118, 0.942], ["O", 0.3924, 0.8082, 0.8011], ["O", 0.1595, 0.6662, 0.6842], ["O", 0.0071, 0.0147, 0.6408], ["O", 0.3082, 0.3355, 0.7428], ["O", 0.3102, 0.9875, 0.9127], ["Ga", 0.6454, 0.6675, 0.7768], ["Ga", 0.7649, 0.9202, 0.8592], ["O", 0.024, 0.508, 0.9617], ["Ga", 0.2865, 0.4182, 0.8091], ["O", 0.1927, 0.8567, 0.9623], ["O", 0.5637, 0.2179, 0.8656], ["Ga", 0.8187, 0.3336, 0.7019], ["Ga", 0.6637, 0.4235, 0.8695], ["Ta", 0.9571, 0.724, 0.8219], ["O", 0.506, 0.9961, 0.9642], ["O", 0.1484, 0.3433, 0.6407], ["Ga", 0.6586, 0.5242, 0.7066], ["Ga", 0.509, 0.0086, 0.7058], ["O", 0.3458, 0.0141, 0.6858], ["Ga", 0.1961, 0.0273, 0.9413], ["O", 0.8241, 0.677, 0.9633], ["Ga", 0.6725, 0.017, 0.9366], ["O", 0.5355, 0.0381, 0.7442], ["Ga", 0.4955, 0.8579, 0.8363], ["Ga", 0.3167, 0.3414, 0.7038], ["O", 0.0049, 0.5187, 0.641], ["Ga", 0.5214, 0.8917, 0.7683], ["Ga", 0.1721, 0.0093, 0.6691], ["O", 0.8309, 0.2878, 0.7407], ["O", 0.1611, 0.1757, 0.6858], ["Ta", 0.5086, 0.6099, 0.8851], ["O", 0.6765, 0.8473, 0.7645], ["O", 0.9989, 0.9943, 0.9642], ["O", 0.3309, 0.1685, 0.9646], ["O", 0.6393, 0.186, 0.6894], ["O", 0.5544, 0.28, 0.7781], ["O", 0.0928, 0.5234, 0.8538], ["O", 0.0486, 0.333, 0.9105], ["Ga", 0.2676, 0.6487, 0.7167], ["O", 0.3262, 0.6651, 0.9644], ["O", 0.6933, 0.7346, 0.8705], ["Ga", 0.7803, 0.9872, 0.7942], ["O", 0.4927, 0.3541, 0.6925], ["O", 0.0158, 0.7681, 0.864], ["O", 0.8501, 0.1625, 0.6395], ["O", 0.2752, 0.2385, 0.8008], ["O", 0.4831, 0.5142, 0.6411], ["O", 0.8414, 0.1507, 0.9631], ["Ga", 0.9773, 0.658, 0.6697], ["Ga", 0.06, 0.9707, 0.8853], ["O", 0.1511, 0.3297, 0.962], ["O", 0.4999, 0.836, 0.9218], ["O", 0.6659, 0.8219, 0.642], ["O", 0.1048, 0.5735, 0.7441], ["O", 0.8266, 0.9907, 0.9188], ["O", 0.6592, 0.6815, 0.6891], ["O", 0.6583, 0.0623, 0.7924], ["O", 0.8259, 0.5117, 0.695], ["O", 0.2239, 0.0767, 0.86], ["O", 0.5023, 0.4443, 0.8718], ["Ga", 0.5042, 0.2172, 0.6663], ["O", 0.6237, 0.5395, 0.7458], ["Ga", 0.0633, 0.3457, 0.8705], ["Ga", 0.3752, 0.057, 0.8741], ["Ga", 0.3542, 0.8702, 0.9374], ["O", 0.8044, 0.701, 0.7988], ["O", 0.0654, 0.6572, 0.8029], ["O", 0.8444, 0.6804, 0.6418], ["Ta", 0.98, 0.1646, 0.669], ["Ga", 0.9698, 0.663, 0.9005], ["O", 0.4726, 0.5184, 0.7938], ["Ga", 0.3295, 0.8426, 0.6614], ["O", 0.6645, 0.36, 0.9626], ["O", 0.0031, 0.8396, 0.684], ["O", 0.8617, 0.3549, 0.7939], ["O", 0.8709, 0.2667, 0.8563]]}, "structure_after_r2scan": {"lattice_angstrom": [[9.228, 5.328, 0.0], [-9.228, 5.328, 0.0], [0.0, 0.0, 45.318]], "sites_fractional": [["Si", 0.9968, 0.501, 0.6043], ["Si", 0.1669, 0.8348, 0.6035], ["Si", 0.9995, 0.0006, 0.6039], ["Si", 0.1634, 0.3341, 0.6041], ["Si", 0.3312, 0.6652, 0.6029], ["Si", 0.3321, 0.165, 0.6051], ["Si", 0.4965, 0.5031, 0.6065], ["Si", 0.6675, 0.8314, 0.6052], ["Si", 0.4984, 0.9987, 0.6044], ["Si", 0.6625, 0.3319, 0.6056], ["Si", 0.8322, 0.666, 0.6053], ["Si", 0.8325, 0.165, 0.6039], ["C", 0.165, 0.6669, 0.5904], ["C", 0.3326, 0.0003, 0.5901], ["C", 0.1663, 0.1676, 0.5914], ["C", 0.3301, 0.4989, 0.5905], ["C", 0.5004, 0.8319, 0.5912], ["C", 0.4966, 0.3345, 0.592], ["C", 0.6662, 0.6654, 0.5913], ["C", 0.8321, 0.9981, 0.5907], ["C", 0.6657, 0.166, 0.5913], ["C", 0.8305, 0.4993, 0.5915], ["C", 0.9991, 0.8335, 0.591], ["C", 0.9975, 0.3344, 0.5906], ["Si", 0.1663, 0.6666, 0.5488], ["Si", 0.3333, 0.0003, 0.5489], ["Si", 0.167, 0.167, 0.5493], ["Si", 0.3328, 0.4995, 0.549], ["Si", 0.5005, 0.833, 0.5493], ["Si", 0.4992, 0.3337, 0.5499], ["Si", 0.6666, 0.6661, 0.5496], ["Si", 0.8327, 0.9991, 0.5491], ["Si", 0.6664, 0.1665, 0.5495], ["Si", 0.8325, 0.4997, 0.5495], ["Si", 0.9996, 0.8333, 0.5492], ["Si", 0.9994, 0.3338, 0.549], ["C", 0.1667, 0.5, 0.5354], ["C", 0.3333, 0.8333, 0.5354], ["C", 0.1667, 1.0, 0.5354], ["C", 0.3333, 0.3333, 0.5354], ["C", 0.5, 0.6667, 0.5354], ["C", 0.5, 0.1667, 0.5354], ["C", 0.6667, 0.5, 0.5354], ["C", 0.8333, 0.8333, 0.5354], ["C", 0.6667, 1.0, 0.5354], ["C", 0.8333, 0.3333, 0.5354], ["C", 0.0, 0.6667, 0.5354], ["C", 0.0, 0.1667, 0.5354], ["Si", 0.1667, 0.5, 0.4936], ["Si", 0.3333, 0.8333, 0.4936], ["Si", 0.1667, 1.0, 0.4936], ["Si", 0.3333, 0.3333, 0.4936], ["Si", 0.5, 0.6667, 0.4936], ["Si", 0.5, 0.1667, 0.4936], ["Si", 0.6667, 0.5, 0.4936], ["Si", 0.8333, 0.8333, 0.4936], ["Si", 0.6667, 1.0, 0.4936], ["Si", 0.8333, 0.3333, 0.4936], ["Si", 0.0, 0.6667, 0.4936], ["Si", 0.0, 0.1667, 0.4936], ["C", 0.1667, 0.6667, 0.4797], ["C", 0.3333, 0.0, 0.4797], ["C", 0.1667, 0.1667, 0.4797], ["C", 0.3333, 0.5, 0.4797], ["C", 0.5, 0.8333, 0.4797], ["C", 0.5, 0.3333, 0.4797], ["C", 0.6667, 0.6667, 0.4797], ["C", 0.8333, 0.0, 0.4797], ["C", 0.6667, 0.1667, 0.4797], ["C", 0.8333, 0.5, 0.4797], ["C", 0.0, 0.8333, 0.4797], ["C", 0.0, 0.3333, 0.4797], ["Si", 0.1667, 0.6667, 0.438], ["Si", 0.3333, 0.0, 0.438], ["Si", 0.1667, 0.1667, 0.438], ["Si", 0.3333, 0.5, 0.438], ["Si", 0.5, 0.8333, 0.438], ["Si", 0.5, 0.3333, 0.438], ["Si", 0.6667, 0.6667, 0.438], ["Si", 0.8333, 0.0, 0.438], ["Si", 0.6667, 0.1667, 0.438], ["Si", 0.8333, 0.5, 0.438], ["Si", 0.0, 0.8333, 0.438], ["Si", 0.0, 0.3333, 0.438], ["C", 1.0, 0.5, 0.4243], ["C", 0.1667, 0.8333, 0.4243], ["C", 0.0, 0.0, 0.4243], ["C", 0.1667, 0.3333, 0.4243], ["C", 0.3333, 0.6667, 0.4243], ["C", 0.3333, 0.1667, 0.4243], ["C", 0.5, 0.5, 0.4243], ["C", 0.6667, 0.8333, 0.4243], ["C", 0.5, 1.0, 0.4243], ["C", 0.6667, 0.3333, 0.4243], ["C", 0.8333, 0.6667, 0.4243], ["C", 0.8333, 0.1667, 0.4243], ["Si", 1.0, 0.5, 0.3825], ["Si", 0.1667, 0.8333, 0.3825], ["Si", 0.0, 0.0, 0.3825], ["Si", 0.1667, 0.3333, 0.3825], ["Si", 0.3333, 0.6667, 0.3825], ["Si", 0.3333, 0.1667, 0.3825], ["Si", 0.5, 0.5, 0.3825], ["Si", 0.6667, 0.8333, 0.3825], ["Si", 0.5, 1.0, 0.3825], ["Si", 0.6667, 0.3333, 0.3825], ["Si", 0.8333, 0.6667, 0.3825], ["Si", 0.8333, 0.1667, 0.3825], ["C", 0.1667, 0.6667, 0.3686], ["C", 0.3333, 0.0, 0.3686], ["C", 0.1667, 0.1667, 0.3686], ["C", 0.3333, 0.5, 0.3686], ["C", 0.5, 0.8333, 0.3686], ["C", 0.5, 0.3333, 0.3686], ["C", 0.6667, 0.6667, 0.3686], ["C", 0.8333, 0.0, 0.3686], ["C", 0.6667, 0.1667, 0.3686], ["C", 0.8333, 0.5, 0.3686], ["C", 0.0, 0.8333, 0.3686], ["C", 0.0, 0.3333, 0.3686], ["H", 0.1667, 0.6667, 0.3449], ["H", 0.3333, 0.0, 0.3449], ["H", 0.1667, 0.1667, 0.3449], ["H", 0.3333, 0.5, 0.3449], ["H", 0.5, 0.8333, 0.3449], ["H", 0.5, 0.3333, 0.3449], ["H", 0.6667, 0.6667, 0.3449], ["H", 0.8333, 0.0, 0.3449], ["H", 0.6667, 0.1667, 0.3449], ["H", 0.8333, 0.5, 0.3449], ["H", 0.0, 0.8333, 0.3449], ["H", 0.0, 0.3333, 0.3449], ["Si", 0.004, 0.4989, 0.9974], ["Si", 0.1723, 0.8361, 0.9997], ["Si", 0.0002, 0.9981, 0.0009], ["Si", 0.1638, 0.3306, 0.9988], ["Si", 0.3315, 0.6668, 0.0014], ["Si", 0.3361, 0.1685, 0.0004], ["Si", 0.4994, 0.4987, 0.0015], ["Si", 0.6682, 0.8323, 0.0023], ["Si", 0.5028, 0.0012, 0.0006], ["Si", 0.6668, 0.3368, 0.9984], ["Si", 0.834, 0.6665, 0.0002], ["Si", 0.836, 0.165, 0.9995], ["C", 0.1663, 0.6674, 0.0135], ["C", 0.3361, 0.0011, 0.0142], ["C", 0.1666, 0.1663, 0.0135], ["C", 0.331, 0.4985, 0.0134], ["C", 0.5006, 0.8326, 0.0145], ["C", 0.501, 0.3338, 0.0144], ["C", 0.668, 0.6657, 0.0149], ["C", 0.8345, 0.999, 0.0146], ["C", 0.6697, 0.1694, 0.0125], ["C", 0.837, 0.5008, 0.0124], ["C", 0.0025, 0.8323, 0.0132], ["C", 0.0001, 0.3326, 0.0134], ["Si", 0.166, 0.6667, 0.0553], ["Si", 0.3339, 0.0001, 0.0556], ["Si", 0.1664, 0.1669, 0.0553], ["Si", 0.3323, 0.4991, 0.0554], ["Si", 0.4998, 0.8331, 0.0559], ["Si", 0.5003, 0.3332, 0.0556], ["Si", 0.667, 0.6663, 0.056], ["Si", 0.8337, 0.0001, 0.0559], ["Si", 0.6674, 0.1677, 0.0549], ["Si", 0.8343, 0.5, 0.0547], ["Si", 0.0005, 0.8328, 0.0554], ["Si", 0.9997, 0.3332, 0.055], ["C", 0.1667, 0.5, 0.0693], ["C", 0.3333, 0.8333, 0.0693], ["C", 0.1667, 1.0, 0.0693], ["C", 0.3333, 0.3333, 0.0693], ["C", 0.5, 0.6667, 0.0693], ["C", 0.5, 0.1667, 0.0693], ["C", 0.6667, 0.5, 0.0693], ["C", 0.8333, 0.8333, 0.0693], ["C", 0.6667, 1.0, 0.0693], ["C", 0.8333, 0.3333, 0.0693], ["C", 0.0, 0.6667, 0.0693], ["C", 0.0, 0.1667, 0.0693], ["Si", 0.1667, 0.5, 0.1111], ["Si", 0.3333, 0.8333, 0.1111], ["Si", 0.1667, 1.0, 0.1111], ["Si", 0.3333, 0.3333, 0.1111], ["Si", 0.5, 0.6667, 0.1111], ["Si", 0.5, 0.1667, 0.1111], ["Si", 0.6667, 0.5, 0.1111], ["Si", 0.8333, 0.8333, 0.1111], ["Si", 0.6667, 1.0, 0.1111], ["Si", 0.8333, 0.3333, 0.1111], ["Si", 0.0, 0.6667, 0.1111], ["Si", 0.0, 0.1667, 0.1111], ["C", 0.1667, 0.6667, 0.125], ["C", 0.3333, 0.0, 0.125], ["C", 0.1667, 0.1667, 0.125], ["C", 0.3333, 0.5, 0.125], ["C", 0.5, 0.8333, 0.125], ["C", 0.5, 0.3333, 0.125], ["C", 0.6667, 0.6667, 0.125], ["C", 0.8333, 0.0, 0.125], ["C", 0.6667, 0.1667, 0.125], ["C", 0.8333, 0.5, 0.125], ["C", 0.0, 0.8333, 0.125], ["C", 0.0, 0.3333, 0.125], ["Si", 0.1667, 0.6667, 0.1667], ["Si", 0.3333, 0.0, 0.1667], ["Si", 0.1667, 0.1667, 0.1667], ["Si", 0.3333, 0.5, 0.1667], ["Si", 0.5, 0.8333, 0.1667], ["Si", 0.5, 0.3333, 0.1667], ["Si", 0.6667, 0.6667, 0.1667], ["Si", 0.8333, 0.0, 0.1667], ["Si", 0.6667, 0.1667, 0.1667], ["Si", 0.8333, 0.5, 0.1667], ["Si", 0.0, 0.8333, 0.1667], ["Si", 0.0, 0.3333, 0.1667], ["C", 1.0, 0.5, 0.1805], ["C", 0.1667, 0.8333, 0.1805], ["C", 0.0, 0.0, 0.1805], ["C", 0.1667, 0.3333, 0.1805], ["C", 0.3333, 0.6667, 0.1805], ["C", 0.3333, 0.1667, 0.1805], ["C", 0.5, 0.5, 0.1805], ["C", 0.6667, 0.8333, 0.1805], ["C", 0.5, 1.0, 0.1805], ["C", 0.6667, 0.3333, 0.1805], ["C", 0.8333, 0.6667, 0.1805], ["C", 0.8333, 0.1667, 0.1805], ["Si", 1.0, 0.5, 0.2222], ["Si", 0.1667, 0.8333, 0.2222], ["Si", 0.0, 0.0, 0.2222], ["Si", 0.1667, 0.3333, 0.2222], ["Si", 0.3333, 0.6667, 0.2222], ["Si", 0.3333, 0.1667, 0.2222], ["Si", 0.5, 0.5, 0.2222], ["Si", 0.6667, 0.8333, 0.2222], ["Si", 0.5, 1.0, 0.2222], ["Si", 0.6667, 0.3333, 0.2222], ["Si", 0.8333, 0.6667, 0.2222], ["Si", 0.8333, 0.1667, 0.2222], ["C", 0.1667, 0.6667, 0.2362], ["C", 0.3333, 0.0, 0.2362], ["C", 0.1667, 0.1667, 0.2362], ["C", 0.3333, 0.5, 0.2362], ["C", 0.5, 0.8333, 0.2362], ["C", 0.5, 0.3333, 0.2362], ["C", 0.6667, 0.6667, 0.2362], ["C", 0.8333, 0.0, 0.2362], ["C", 0.6667, 0.1667, 0.2362], ["C", 0.8333, 0.5, 0.2362], ["C", 0.0, 0.8333, 0.2362], ["C", 0.0, 0.3333, 0.2362], ["H", 0.1667, 0.6667, 0.2598], ["H", 0.3333, 0.0, 0.2598], ["H", 0.1667, 0.1667, 0.2598], ["H", 0.3333, 0.5, 0.2598], ["H", 0.5, 0.8333, 0.2598], ["H", 0.5, 0.3333, 0.2598], ["H", 0.6667, 0.6667, 0.2598], ["H", 0.8333, 0.0, 0.2598], ["H", 0.6667, 0.1667, 0.2598], ["H", 0.8333, 0.5, 0.2598], ["H", 0.0, 0.8333, 0.2598], ["H", 0.0, 0.3333, 0.2598], ["O", 0.137, 0.1105, 0.9171], ["Ga", 0.6889, 0.131, 0.8784], ["O", 0.9498, 0.9984, 0.8591], ["O", 0.8514, 0.9925, 0.688], ["O", 0.3284, 0.1496, 0.6418], ["O", 0.6344, 0.6477, 0.922], ["Ta", 0.1078, 0.0742, 0.8241], ["O", 0.6678, 0.828, 0.9655], ["O", 0.7639, 0.4898, 0.9054], ["O", 0.3362, 0.8537, 0.8567], ["O", 0.346, 0.5336, 0.9163], ["O", 0.621, 0.9475, 0.8648], ["Ga", 0.4893, 0.6657, 0.945], ["Ga", 0.8295, 0.8275, 0.9394], ["Ga", 0.0024, 0.1563, 0.9378], ["O", 0.4602, 0.8105, 0.6873], ["O", 0.3885, 0.637, 0.8587], ["O", 0.5043, 0.5087, 0.9654], ["Ga", 0.8965, 0.3807, 0.8318], ["Ga", 0.6643, 0.1828, 0.7688], ["O", 0.6585, 0.8208, 0.8225], ["Ga", 0.2193, 0.6306, 0.7804], ["O", 0.6535, 0.3272, 0.6409], ["Ga", 0.1497, 0.481, 0.9354], ["O", 0.3549, 0.705, 0.748], ["O", 0.6847, 0.1534, 0.9163], ["Ga", 0.4552, 0.339, 0.7636], ["Ga", 0.9811, 0.3734, 0.7653], ["Ga", 0.8281, 0.8199, 0.6687], ["O", 0.7924, 0.4731, 0.8418], ["Ga", 0.1955, 0.668, 0.8682], ["O", 0.9567, 0.0621, 0.8001], ["Ga", 0.5124, 0.6758, 0.6659], ["O", 0.9652, 0.8105, 0.9127], ["O", 0.0628, 0.8815, 0.8144], ["O", 0.1574, 0.434, 0.7888], ["O", 0.2971, 0.5012, 0.6917], ["O", 0.1306, 0.6274, 0.908], ["O", 0.3243, 0.6625, 0.6401], ["Ga", 0.1539, 0.4932, 0.6618], ["O", 0.1646, 0.2788, 0.843], ["O", 0.1705, 0.8353, 0.6404], ["O", 0.9879, 0.326, 0.6876], ["O", 0.4851, 0.9907, 0.64], ["Ga", 0.6683, 0.5032, 0.9429], ["O", 0.3841, 0.7721, 0.8007], ["O", 0.1598, 0.6572, 0.6847], ["O", 0.0045, 0.0066, 0.6407], ["O", 0.3026, 0.3108, 0.7415], ["O", 0.3114, 0.9699, 0.9133], ["Ga", 0.6348, 0.633, 0.7769], ["Ga", 0.7531, 0.8875, 0.8588], ["O", 0.0232, 0.5012, 0.9618], ["Ga", 0.2748, 0.3802, 0.808], ["O", 0.1927, 0.853, 0.9627], ["O", 0.5526, 0.1873, 0.866], ["Ga", 0.8184, 0.3237, 0.702], ["Ga", 0.6496, 0.3924, 0.8713], ["Ta", 0.9449, 0.6815, 0.8214], ["O", 0.5079, 0.9927, 0.9645], ["O", 0.1481, 0.3351, 0.6406], ["Ga", 0.6559, 0.5121, 0.705], ["Ga", 0.5147, 0.9934, 0.704], ["O", 0.3457, 0.9981, 0.6862], ["Ga", 0.2128, 0.0256, 0.9419], ["O", 0.8231, 0.6707, 0.9631], ["Ga", 0.6747, 0.0074, 0.938], ["O", 0.5338, 0.0091, 0.7427], ["Ga", 0.4792, 0.8171, 0.8371], ["Ga", 0.3142, 0.3292, 0.7025], ["O", 0.0046, 0.5133, 0.6411], ["Ga", 0.5103, 0.8604, 0.7674], ["Ga", 0.1736, 0.999, 0.669], ["O", 0.8226, 0.2633, 0.7401], ["O", 0.1585, 0.1626, 0.6854], ["Ta", 0.4965, 0.5833, 0.8853], ["O", 0.6612, 0.8102, 0.7643], ["O", 0.9972, 0.9883, 0.9642], ["O", 0.338, 0.17, 0.965], ["O", 0.6387, 0.1765, 0.6896], ["O", 0.5412, 0.2443, 0.7762], ["O", 0.0818, 0.4848, 0.8513], ["O", 0.0458, 0.3138, 0.9102], ["Ga", 0.2415, 0.6101, 0.7172], ["O", 0.3289, 0.6692, 0.9644], ["O", 0.6823, 0.7014, 0.8695], ["Ga", 0.7667, 0.9513, 0.7937], ["O", 0.4907, 0.3423, 0.6912], ["O", 0.024, 0.7061, 0.8626], ["O", 0.8491, 0.1568, 0.6396], ["O", 0.2605, 0.199, 0.8001], ["O", 0.4844, 0.5204, 0.6417], ["O", 0.841, 0.1451, 0.9635], ["Ga", 0.9766, 0.6487, 0.6692], ["Ga", 0.0561, 0.9731, 0.8883], ["O", 0.1497, 0.3244, 0.9623], ["O", 0.5024, 0.8286, 0.9222], ["O", 0.6731, 0.8234, 0.6418], ["O", 0.0873, 0.5384, 0.7441], ["O", 0.8316, 0.9829, 0.9191], ["O", 0.663, 0.6762, 0.6894], ["O", 0.6484, 0.0299, 0.7914], ["O", 0.8261, 0.5018, 0.695], ["O", 0.2101, 0.0441, 0.8609], ["O", 0.488, 0.4125, 0.8744], ["Ga", 0.5048, 0.2042, 0.6653], ["O", 0.6182, 0.5128, 0.7447], ["Ga", 0.056, 0.3152, 0.8702], ["Ga", 0.3652, 0.0263, 0.874], ["Ga", 0.3576, 0.8573, 0.9395], ["O", 0.7924, 0.6625, 0.7986], ["O", 0.0554, 0.6248, 0.8007], ["O", 0.8442, 0.6744, 0.6418], ["Ta", 0.9784, 0.1562, 0.6688], ["Ga", 0.9574, 0.6381, 0.9015], ["O", 0.4618, 0.4812, 0.793], ["Ga", 0.3297, 0.8333, 0.661], ["O", 0.6627, 0.3539, 0.963], ["O", 0.0042, 0.8305, 0.6842], ["O", 0.8481, 0.319, 0.7944], ["O", 0.8602, 0.2288, 0.8569]]}, "definitions": "The barrier for holes is the channel's valence edge less the insulator's, and that for electrons is the insulator's conduction edge less the channel's. By our own rule, the glass's valence edge passes over one filled level for every 20 anions, which in oxides usually puts it 0.2 to 0.7 eV under the highest, and with nitrogen can put it further. Its conduction edge passes over up to as many empty levels that are spread over fewer than ten atoms.", "run_times": ["r²SCAN and HSE06 on the channel's crystal (8 atoms): 8 s on 16 vCPUs (Intel Xeon).", "melt, quench and vibrations of the glass with PET-MAD, 6 runs (120 atoms): 2,611 to 5,065 s each on 4 vCPUs (AMD EPYC).", "r²SCAN relaxation of the glass in the DFT code, 6 runs (120 atoms): 136 to 478 s each on 16 vCPUs (AMD EPYC, Intel Xeon).", "levels of the glass in the DFT code, once with HSE06 and twice with dielectric-dependent PBE0, 6 runs (120 atoms): 366 to 683 s each on 16 vCPUs (AMD EPYC).", "melt and quench of the insulator on the channel with PET-MAD, 10 runs (289 atoms): 728 to 1,948 s each on 16 vCPUs (AMD EPYC, Intel Xeon).", "r²SCAN relaxation of the stack in the DFT code, 10 runs (385 atoms): 192 to 525 s each on 16 vCPUs (AMD EPYC, Intel Xeon)."]}